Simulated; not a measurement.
{"property": "hyperfine couplings of a paramagnetic defect, as ESR and ENDOR would see them", "host": "α-Al₂O₃", "formula": "Al2O3", "defect": "N on a site of O next to Zn on a site of Al", "symbol": "N_O–Zn_Al", "charge": -1, "spin_S": "1/2", "method": "Every coupling is calculated by DFT, and not measured, in the plane-wave PAW program VASP 6.6.1 (a patched build), with the tensors as in Szász, Hornos, Marsman and Gali (Phys. Rev. B 88, 075202). Each is under its method's name: the screened hybrid HSE06; DD-PBE0, an unscreened hybrid with a share of 1/ε∞ = 0.322 of exact exchange (with ε∞ from r²SCAN in our DFT code); the meta-GGA r²SCAN; or the GGA PBEsol. With less exact exchange a trapped carrier tends to spread further. The cell has 190 sites, on r²SCAN's lattice from our DFT code, with the Γ point alone, a cutoff of 400 eV and the PAW files Al_GW, N, O and Zn_GW. The starting structure and the spin came from an earlier search over sites, shapes and spins, in r²SCAN and HSE06 in our DFT code. HSE06 relaxed it at that spin, aiming at forces under 0.05 eV/Å. Each method was then made self-consistent at that one structure and spin, from HSE06's orbitals. The contact term includes VASP's perturbative term for the core's polarisation at N and O, which VASP finds with a GGA's potential in every method. It leaves out the frozen core's polarisation at Al and Zn. The calculation is scalar-relativistic, with no spin–orbit coupling, and so has no g shift and no orbital term. It has no vibrations either. Nuclear spins, moments and abundances are from EasySpin's table, after Stone (IAEA INDC(NDS)-0658 and 0650). For Zn the quadrupole moment is from Stone's later table (INDC(NDS)-0833).", "lab_check": "For nuclei other than transition-metal guests' own, the method passed its check against 73 measured couplings of 45 centres: HSE06's median error in a coupling's size was 7%, with 65 within 30%. DD-PBE0's was 7%, r²SCAN's 10% and PBEsol's 19%. HSE06's median error in 16 measured quadrupole couplings' sizes was 8%, and 58 of 71 centres had the point group of their source's model. Signs weren't checked, and many of the measured values were read from abstracts or from others' tables. Another 8 measured centres have no finished calculation.", "known_error": "In tests in HSE06 on a few centres, the largest coupling of the atom with the most spin changed by up to 7% in a cell twice as large (5 centres, in SiC, AlN, Si₃N₄ and HfO₂), by up to 3% with a higher cutoff and finer grids (9 centres), and by under 1% when relaxed further (10). In the first two of those tests, weaker couplings changed by up to 11% and 6%. All of those were at the Γ point. For five more centres in smaller cells of InGaZnO₄, In₂O₃ and ZnO, three of them at a mean-value point, the higher cutoff and finer grids changed none by over 4%. In narrower gaps the spin reaches further, and the errors are larger: for Se⁺ in Si, in PBEsol, 512 sites on a mesh changed the nearest Si's coupling by about 20%, and a weaker one by over a factor of two. Each PAW file was tested on a few small radicals or free ions, against all-electron X2C in PySCF in the same functional, with the coupling's operator by our own code. Each isotope below has VASP's error in a for the worst test with s-like spin, and for the worst with pure p or d spin, whose a comes from polarisation alone, where there was such a test. Those errors are percentages of the all-electron HSE06 value, and a positive one lies on the side away from zero. With p or d spin, much of r²SCAN's and PBEsol's difference from HSE06 in a is this error in the core's treatment, so b and the atoms' spins compare the functionals more fairly. The field gradients weren't tested in that way. Quadrupole couplings of B, Zn, Ga, Ge and In may be somewhat off. Searching 61 defects again, with three times the random moves, found a lower state at 7 of their 183 stable charges (4%).", "definitions": "Couplings are for H = S·A·I, with the state's whole spin S, and include the sign of the isotope's magnetic moment. The isotropic part a is the contact term. The axial part b is half of the dipolar principal value of largest size, so an axial tensor has a + 2b along its axis and a − b across it. At g = 2, 28.0 MHz splits a line by 1 mT. Vzz is the electric field gradient's principal value of largest size, and η is |Vxx − Vyy|/|Vzz|. In the methods other than HSE06, b and Vzz are from the principal values whose axes lie nearest to HSE06's. An atom's spin is the net spin, in electrons, of all the space that is nearer to it than to any other atom, so a vacancy's is shared among its neighbours. The parts by angular momentum are those within its PAW sphere, which misses much of a diffuse orbital and can take in some of a neighbour's. Places are in Å from the defect's middle. They and the axes are in the Cartesian frame of the primitive cell below. A small v is a vacancy.", "notes": ["The a of Zn is rough here, as it leaves out the core's polarisation. VASP's term for that is 157% of it in r²SCAN and 60% of it in PBEsol.", "The quadrupole coupling of Al may be somewhat too small, through its PAW file."], "structure_in_HSE06": {"in_words": "One N lies on a 4-fold site of O, with 3 Al at 1.86 to 1.94 Å and 1 Zn at 2.20 Å. One Zn lies on a 6-fold site of Al, with 5 O at 1.94 to 2.19 Å and 1 N at 2.20 Å. Those two atoms are 2.20 Å apart.", "atoms_as_element_x_y_z_spin": ["N -0.39 -0.67 0.78 0.80", "Zn 0.39 0.67 -0.78 0.04", "Al -2.08 -0.70 1.55 0.00", "Al 0.37 -2.08 -0.19 0.00", "O 1.36 2.17 -1.52 0.00", "O 1.15 -0.95 -1.54 0.01", "Al 0.34 0.70 1.94 0.00", "O -1.43 0.79 -1.50 0.03", "O 1.89 0.73 0.76 0.00", "O -0.43 2.00 0.76 0.02"]}, "spin_on_all_atoms_by_element": {"HSE06": {"Al": 0.01, "N": 0.8, "O": 0.15, "Zn": 0.04}, "DD-PBE0": {"Al": 0.0, "N": 0.81, "O": 0.14, "Zn": 0.04}, "r²SCAN": {"Al": 0.0, "N": 0.77, "O": 0.17, "Zn": 0.05}, "PBEsol": {"Al": 0.01, "N": 0.7, "O": 0.22, "Zn": 0.07}}, "isotopes": {"¹⁴N": {"I": "1", "γ/2π_MHz/T": 3.078, "Q_barn": 0.02044, "natural_abundance_percent": 99.632, "tests_on_radicals": {"with s-like spin": {"all_electron_a_in_HSE06_MHz": 127, "VASP's_error_percent": {"HSE06": 2, "r²SCAN": 13, "PBEsol": 5}}, "with pure p spin": {"all_electron_a_in_HSE06_MHz": 26.2, "VASP's_error_percent": {"HSE06": 6, "r²SCAN": 67, "PBEsol": 22}}, "VASP's_error_in_b_in_HSE06_percent": 3}}, "⁶⁷Zn": {"I": "5/2", "γ/2π_MHz/T": 2.669, "Q_barn": 0.122, "natural_abundance_percent": 4.1, "tests_on_radicals": {"with s-like spin": {"all_electron_a_in_HSE06_MHz": 577, "VASP's_error_percent": {"HSE06": -2, "r²SCAN": -1, "PBEsol": 0}}, "VASP's_error_in_b_in_HSE06_percent": 3}}, "²⁷Al": {"I": "5/2", "γ/2π_MHz/T": 11.103, "Q_barn": 0.1466, "natural_abundance_percent": 100.0, "tests_on_radicals": {"with s-like spin": {"all_electron_a_in_HSE06_MHz": 640, "VASP's_error_percent": {"HSE06": -1, "r²SCAN": -5, "PBEsol": 0}}, "with pure p spin": {"all_electron_a_in_HSE06_MHz": -118, "VASP's_error_percent": {"HSE06": 4, "r²SCAN": 11, "PBEsol": -4}}, "VASP's_error_in_b_in_HSE06_percent": 0}}, "¹⁷O": {"I": "5/2", "γ/2π_MHz/T": -5.774, "Q_barn": -0.0256, "natural_abundance_percent": 0.038, "tests_on_radicals": {"with s-like spin": {"all_electron_a_in_HSE06_MHz": -275, "VASP's_error_percent": {"HSE06": 3, "r²SCAN": 15, "PBEsol": 6}}, "with pure p spin": {"all_electron_a_in_HSE06_MHz": -58.8, "VASP's_error_percent": {"HSE06": 5, "r²SCAN": 69, "PBEsol": 19}}, "VASP's_error_in_b_in_HSE06_percent": 2}}}, "about_the_shells": "No symmetry was imposed on the runs. The approximate point group has those of the crystal's operations that keep the nearby atoms within 0.07 Å (0.2 Å in a flexible network, if its bonds match), and the main spins and their couplings within 15%, in HSE06 or on a mesh if one was run. Spins and tensors are averaged over it, since the supercell and its k-point often have less symmetry than the defect. Where they split like nuclei by more than that, the group found is too low. A shell is the nuclei of one element that lie about as far from the defect's middle and whose principal values match within about 5% of the largest, by symmetry or by chance. Its values are their mean, and its place, neighbours and axis are those of one of them. Only the defect's own atoms, those with the most spin and the most strongly coupled are given, and none that lies nearly as close to the defect's image in the next cell. The values are for one frozen structure, whose spin can be gathered on fewer atoms than ESR finds. A real centre that hops or tunnels between like distortions shows their average, and one on another of the host's sites may differ.", "approximate_point_group": "C1", "shells": [{"nucleus": "¹⁴N", "count": 1, "role": "the defect's own and the one with the most spin in HSE06", "place_Å": "-0.39 -0.67 0.78", "neighbours": "3 Al at 1.86 to 1.94 Å and 1 Zn at 2.20 Å", "spin_on_each_atom": {"HSE06": 0.799, "DD-PBE0": 0.815, "r²SCAN": 0.773, "PBEsol": 0.702}, "spin_in_its_sphere_in_HSE06": {"s": 0.017, "p": 0.513}, "isotropic_a_MHz": {"HSE06": 19.6, "DD-PBE0": 20.6, "r²SCAN": 43.2, "PBEsol": 16.3}, "core's_part_of_a_in_HSE06_MHz": -36.6, "axial_b_MHz": {"HSE06": 37.4, "DD-PBE0": 37.9, "r²SCAN": 36.8, "PBEsol": 32.9}, "principal_values_in_HSE06_MHz": [94.4, -17.9, -17.7], "axis_of_b_in_HSE06": "0.26 -0.57 0.78", "quadrupole_coupling_eQVzz/h_MHz": {"HSE06": 6.25, "DD-PBE0": 6.33, "r²SCAN": 6.09, "PBEsol": 5.65}, "η_in_HSE06": 0.13}, {"nucleus": "⁶⁷Zn", "count": 1, "role": "the defect's own", "place_Å": "0.39 0.67 -0.78", "from_the_nearest_atom_with_the_most_spin_Å": 2.2, "neighbours": "5 O at 1.94 to 2.19 Å and 1 N at 2.20 Å", "spin_on_each_atom": {"HSE06": 0.042, "DD-PBE0": 0.039, "r²SCAN": 0.051, "PBEsol": 0.066}, "spin_in_its_sphere_in_HSE06": {"s": 0.001, "p": 0.007, "d": 0.031}, "isotropic_a_MHz": {"HSE06": 2.08, "DD-PBE0": 2.59, "r²SCAN": -1.27, "PBEsol": 4.8}, "axial_b_MHz": {"HSE06": 5.52, "DD-PBE0": 5.15, "r²SCAN": 6.6, "PBEsol": 7.84}, "principal_values_in_HSE06_MHz": [13.1, -4.3, -2.57], "axis_of_b_in_HSE06": "-0.43 -0.59 0.68", "quadrupole_coupling_eQVzz/h_MHz": {"HSE06": 11.5, "DD-PBE0": 11.5, "r²SCAN": 11.9, "PBEsol": 12.1}, "η_in_HSE06": 0.16}, {"nucleus": "²⁷Al", "count": 1, "place_Å": "-2.08 -0.70 1.55", "from_the_nearest_atom_with_the_most_spin_Å": 1.86, "neighbours": "1 N at 1.86 Å and 5 O at 1.86 to 2.01 Å", "spin_on_each_atom": {"HSE06": 0.0, "DD-PBE0": 0.0, "r²SCAN": -0.002, "PBEsol": 0.001}, "spin_in_its_sphere_in_HSE06": {"s": -0.004, "p": -0.004, "d": 0.002}, "isotropic_a_MHz": {"HSE06": -32.4, "DD-PBE0": -33.6, "r²SCAN": -33.0, "PBEsol": -28.3}, "axial_b_MHz": {"HSE06": 0.8, "DD-PBE0": 0.74, "r²SCAN": 0.73, "PBEsol": 0.99}, "principal_values_in_HSE06_MHz": [-33.5, -33.0, -30.8], "axis_of_b_in_HSE06": "0.99 -0.14 -0.09", "quadrupole_coupling_eQVzz/h_MHz": {"HSE06": -9.17, "DD-PBE0": -9.22, "r²SCAN": -9.05, "PBEsol": -9.07}, "η_in_HSE06": 0.28}, {"nucleus": "²⁷Al", "count": 1, "place_Å": "0.37 -2.08 -0.19", "from_the_nearest_atom_with_the_most_spin_Å": 1.88, "neighbours": "5 O at 1.87 to 1.98 Å and 1 N at 1.88 Å", "spin_on_each_atom": {"HSE06": 0.002, "DD-PBE0": 0.002, "r²SCAN": 0.0, "PBEsol": 0.003}, "spin_in_its_sphere_in_HSE06": {"s": -0.003, "p": -0.003, "d": 0.002}, "isotropic_a_MHz": {"HSE06": -27.2, "DD-PBE0": -28.1, "r²SCAN": -29.0, "PBEsol": -24.6}, "axial_b_MHz": {"HSE06": 1.32, "DD-PBE0": 1.34, "r²SCAN": 1.08, "PBEsol": 1.14}, "principal_values_in_HSE06_MHz": [-28.8, -28.3, -24.6], "axis_of_b_in_HSE06": "-0.27 0.44 0.86", "quadrupole_coupling_eQVzz/h_MHz": {"HSE06": -6.19, "DD-PBE0": -6.2, "r²SCAN": -6.21, "PBEsol": -6.32}, "η_in_HSE06": 0.36}, {"nucleus": "¹⁷O", "count": 1, "place_Å": "-1.31 -1.97 2.87", "from_the_nearest_atom_with_the_most_spin_Å": 2.63, "neighbours": "4 Al at 1.85 to 1.99 Å", "spin_on_each_atom": {"HSE06": 0.033, "DD-PBE0": 0.03, "r²SCAN": 0.037, "PBEsol": 0.045}, "spin_in_its_sphere_in_HSE06": {"s": 0.002, "p": 0.027}, "isotropic_a_MHz": {"HSE06": -11.4, "DD-PBE0": -11.9, "r²SCAN": -13.3, "PBEsol": -9.74}, "core's_part_of_a_in_HSE06_MHz": 4.48, "axial_b_MHz": {"HSE06": -5.84, "DD-PBE0": -5.51, "r²SCAN": -6.6, "PBEsol": -7.45}, "principal_values_in_HSE06_MHz": [-23.1, -5.6, -5.57], "axis_of_b_in_HSE06": "-0.44 -0.45 0.77", "quadrupole_coupling_eQVzz/h_MHz": {"HSE06": 2.35, "DD-PBE0": 2.39, "r²SCAN": 2.18, "PBEsol": 2.0}, "η_in_HSE06": 0.52}, {"nucleus": "¹⁷O", "count": 1, "place_Å": "-1.43 0.79 -1.50", "from_the_nearest_atom_with_the_most_spin_Å": 2.9, "neighbours": "3 Al at 1.82 to 1.92 Å and 1 Zn at 1.96 Å", "spin_on_each_atom": {"HSE06": 0.026, "DD-PBE0": 0.025, "r²SCAN": 0.029, "PBEsol": 0.033}, "spin_in_its_sphere_in_HSE06": {"s": 0.002, "p": 0.022}, "isotropic_a_MHz": {"HSE06": -13.5, "DD-PBE0": -13.8, "r²SCAN": -14.9, "PBEsol": -12.5}, "core's_part_of_a_in_HSE06_MHz": 3.52, "axial_b_MHz": {"HSE06": -4.68, "DD-PBE0": -4.48, "r²SCAN": -5.18, "PBEsol": -5.62}, "principal_values_in_HSE06_MHz": [-22.8, -8.85, -8.7], "axis_of_b_in_HSE06": "0.60 -0.43 0.67", "quadrupole_coupling_eQVzz/h_MHz": {"HSE06": 2.35, "DD-PBE0": 2.33, "r²SCAN": 2.28, "PBEsol": 2.31}, "η_in_HSE06": 0.36}, {"nucleus": "²⁷Al", "count": 1, "place_Å": "0.34 0.70 1.94", "from_the_nearest_atom_with_the_most_spin_Å": 1.94, "neighbours": "5 O at 1.89 to 1.95 Å and 1 N at 1.94 Å", "spin_on_each_atom": {"HSE06": -0.001, "DD-PBE0": -0.001, "r²SCAN": -0.003, "PBEsol": -0.001}, "spin_in_its_sphere_in_HSE06": {"s": -0.002, "p": -0.003}, "isotropic_a_MHz": {"HSE06": -17.6, "DD-PBE0": -18.0, "r²SCAN": -18.8, "PBEsol": -17.1}, "axial_b_MHz": {"HSE06": 1.17, "DD-PBE0": 1.2, "r²SCAN": 0.92, "PBEsol": 0.93}, "principal_values_in_HSE06_MHz": [-18.8, -18.7, -15.2], "axis_of_b_in_HSE06": "0.35 0.83 0.43", "quadrupole_coupling_eQVzz/h_MHz": {"HSE06": -5.44, "DD-PBE0": -5.42, "r²SCAN": -5.47, "PBEsol": -5.7}, "η_in_HSE06": 0.37}, {"nucleus": "¹⁷O", "count": 1, "place_Å": "-0.43 2.00 0.76", "from_the_nearest_atom_with_the_most_spin_Å": 2.67, "neighbours": "3 Al at 1.81 to 1.91 Å and 1 Zn at 2.19 Å", "spin_on_each_atom": {"HSE06": 0.021, "DD-PBE0": 0.02, "r²SCAN": 0.024, "PBEsol": 0.03}, "spin_in_its_sphere_in_HSE06": {"s": 0.001, "p": 0.018}, "isotropic_a_MHz": {"HSE06": -10.4, "DD-PBE0": -10.4, "r²SCAN": -11.5, "PBEsol": -10.4}, "core's_part_of_a_in_HSE06_MHz": 2.9, "axial_b_MHz": {"HSE06": -3.99, "DD-PBE0": -3.76, "r²SCAN": -4.46, "PBEsol": -5.12}, "principal_values_in_HSE06_MHz": [-18.4, -6.46, -6.3], "axis_of_b_in_HSE06": "-0.16 0.93 0.32", "quadrupole_coupling_eQVzz/h_MHz": {"HSE06": 2.54, "DD-PBE0": 2.55, "r²SCAN": 2.39, "PBEsol": 2.34}, "η_in_HSE06": 0.61}], "agreement_between_methods": {"about": "Each is against HSE06. The overlap is 1 − Σ|s − s′|/Σ(|s| + |s′|) over all atoms, and is 1 where their spins are the same. The counts and the mean are over the shells above that have a principal value of 5 MHz or more in HSE06, and the mean is of the changes' sizes, in the principal value whose axis lies nearest to that of HSE06's largest.", "DD-PBE0": {"overlap_of_the_atoms'_spins": 0.98, "shells_with_the_same_sign_of_a": "8 of 8", "same_strongest_shell": true, "mean_change_in_the_largest_principal_value_percent": 2}, "r²SCAN": {"overlap_of_the_atoms'_spins": 0.97, "shells_with_the_same_sign_of_a": "7 of 8", "same_strongest_shell": true, "mean_change_in_the_largest_principal_value_percent": 10}, "PBEsol": {"overlap_of_the_atoms'_spins": 0.9, "shells_with_the_same_sign_of_a": "8 of 8", "same_strongest_shell": true, "mean_change_in_the_largest_principal_value_percent": 15}}, "host_crystal": {"space_group": "R-3c", "primitive_cell_Å": ["-4.7596 0.0000 0.0000", "2.3798 -4.1219 0.0000", "-2.3798 1.3740 4.3321"], "supercell_matrix": [[-2, -3, -1], [0, 2, -1], [3, 0, -1]], "nearest_image_Å": 12.7}, "run_times": ["a rough start in PBEsol or PBEsol+U, an HSE06 relaxation, and the couplings in HSE06 and then in the three other methods, in VASP (190 atoms): 2,536 s on 16 vCPUs (AMD EPYC)."]}